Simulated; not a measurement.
{"formula": "ZnInGaTe2Se2", "space_group": "C2", "property": "Seebeck coefficient against doping and temperature", "of": {"carriers": "holes"}, "method": {"name": "Boltzmann equation at a constant relaxation time, on HSE06's bands with spin–orbit coupling, as our own script fitted them to its levels and r²SCAN's", "program": "The DFT code and BoltzTraP2 26.3.1", "known_error": "In our only tests with gaps over 1 eV in r²SCAN, on three oxides and TiCoSb, whose gaps reach 2.2 eV, it fell short of all 14 measured coefficients, typically by a third."}, "notes": ["BoltzTraP2 interpolated the bands from 345 k-points that symmetry leaves distinct, and misses further points near the edges by about 1 meV.", "Each mass is that of one parabolic band with as many holes and the same conductivity or Seebeck coefficient.", "The values without an axis are for grains of all orientations side by side. In so low a symmetry the axes are the conductivity's principal ones, which are found anew at each doping and temperature.", "While one sign of carrier conducts, the coefficient depends on how the relaxation time changes with energy, and not on its length. The second set of values has scattering in proportion to the density of states, which in doped crystals missed measurements by more, nearly always falling short, and sometimes had the wrong sign.", "Doping only moves the Fermi level in the static crystal's bands, which is crude at 10²¹ per cm³. Phonon drag and polarons are left out, and whether the crystal can be so doped or so heated isn't calculated.", "The remaining notes are on the crystal's structure and ground state.", "The gap in r²SCAN+rVV10 is typically 20 to 30% too narrow, by our tests.", "With spin–orbit coupling a gap in r²SCAN+rVV10 is usually too narrow, so it needn't be nearer the real one than the gap without."], "caution": "Some of these results are doubtful; see the notes after them.", "values": {"net_doping_per_cm3": [1e+18, 1e+19, 1e+20, 1e+21], "seebeck_coefficient_microvolt_per_K": {"300 K": [382, 201, 81, 50], "600 K": [512, 319, 162, 89], "900 K": [604, 409, 233, 116]}, "seebeck_coefficient_with_scattering_by_density_of_states_microvolt_per_K": {"300 K": [299, 122, 22, 2], "600 K": [410, 219, 65, 8], "900 K": [485, 290, 114, 21]}, "seebeck_coefficient_by_axis_microvolt_per_K": {"best conducting": {"300 K": [385, 203, 78, 51], "600 K": [508, 315, 155, 89], "900 K": [598, 403, 227, 115]}, "second": {"300 K": [391, 211, 91, 44], "600 K": [527, 334, 174, 80], "900 K": [616, 420, 241, 110]}, "third": {"300 K": [356, 178, 82, 59], "600 K": [506, 316, 179, 103], "900 K": [623, 429, 261, 136]}}, "conductivity_over_relaxation_time_1e18_per_ohm_m_s": {"300 K": [0.079, 0.74, 5.4, 33], "600 K": [0.059, 0.58, 4.8, 32], "900 K": [0.047, 0.46, 4.2, 30]}, "conductivity_over_relaxation_time_by_axis_1e18_per_ohm_m_s": {"best conducting": {"300 K": [0.17, 1.6, 12, 63], "600 K": [0.13, 1.2, 10, 62], "900 K": [0.097, 0.95, 8.5, 59]}, "second": {"300 K": [0.04, 0.38, 3.1, 22], "600 K": [0.033, 0.32, 2.9, 21], "900 K": [0.028, 0.27, 2.6, 19]}, "third": {"300 K": [0.029, 0.25, 1.5, 14], "600 K": [0.019, 0.18, 1.4, 13], "900 K": [0.015, 0.15, 1.4, 13]}}, "undoped_seebeck_coefficient_microvolt_per_K": {"900 K": -413}, "undoped_seebeck_coefficient_with_scattering_by_density_of_states_microvolt_per_K": {"900 K": -694}, "undoped_seebeck_coefficient_by_axis_microvolt_per_K": {"best conducting": {"900 K": -168}, "second": {"900 K": -548}, "third": {"900 K": -778}}, "undoped_conductivity_over_relaxation_time_1e18_per_ohm_m_s": {"900 K": 0.00021}, "undoped_conductivity_over_relaxation_time_by_axis_1e18_per_ohm_m_s": {"best conducting": {"900 K": 0.00031}, "second": {"900 K": 0.00016}, "third": {"900 K": 0.00015}}, "undoped_carriers_of_each_sign_per_cm3": {"900 K": 1300000000000000.0}, "fermi_level_below_the_valence_band_top_eV": {"300 K": [-0.05, 0.02, 0.14, 0.37], "600 K": [-0.17, -0.04, 0.11, 0.35], "900 K": [-0.33, -0.15, 0.05, 0.32]}, "conductivity_mass_in_electron_masses": {"300 K": [0.36, 0.38, 0.52, 0.85], "600 K": [0.48, 0.49, 0.59, 0.87], "900 K": [0.61, 0.61, 0.68, 0.93]}, "seebeck_mass_in_electron_masses": {"300 K": [0.42, 0.45, 0.6, 1.7], "600 K": [0.58, 0.59, 0.73, 1.6], "900 K": [0.79, 0.8, 0.92, 1.4]}, "highest_power_factor_over_relaxation_time_1e10_W_per_m_K2_s": {"300 K": 8.5, "600 K": 26, "900 K": 41}, "doping_at_that_power_factor_per_cm3": {"300 K": 1e+21, "600 K": 1e+21, "900 K": 1e+21}, "seebeck_coefficient_at_that_power_factor_microvolt_per_K": {"300 K": 50, "600 K": 89, "900 K": 116}, "with_a_coefficient_of_at_least_100_microvolt_per_K": {"highest_power_factor_over_relaxation_time_1e10_W_per_m_K2_s": {"300 K": 3.6, "600 K": 22}, "doping_at_that_power_factor_per_cm3": {"300 K": 5e+19, "600 K": 6e+20}, "seebeck_coefficient_at_that_power_factor_microvolt_per_K": {"300 K": 108, "600 K": 101}}, "gap_of_these_bands_eV": 1.61}, "structure": {"cell": {"a": 8.259, "b": 11.351, "c": 5.954, "beta": 133.82}, "sites": [["Zn", "2a", 0, 0, 0], ["In", "2a", 0, 0.503, 0], ["Ga", "2b", 0, 0.7655, 0.5], ["Te", "4c", 0.2184, 0.1463, 0.4764], ["Se", "4c", 0.2372, 0.8701, 0.9943]], "relaxed_in": "r²SCAN+rVV10", "starting_structure": "a calculated one from the Open Quantum Materials Database"}, "ground_state": {"method": "r²SCAN+rVV10", "program": "dft", "energy_above_hull_meV_per_atom": 28, "magnetic_order": "none"}, "notes_on_the_results": {"notes": ["The bands are r²SCAN's, corrected by a fit to HSE06's own levels at 51 k-points. Near the edges the fit misses a point that is left out of it by about 1 meV, on average.", "The bands have a gap of 1.61 eV, against a gap of 1.21 eV in r²SCAN with spin–orbit coupling.", "Within 0.3 eV of their top, the valence bands have maxima at Γ (one valley) and at Γ (one valley, 0.27 eV lower).", "The undoped values hang on the gap, and the coefficient above all on the assumption that electrons and holes have the same relaxation time. At 900 K they hold only for a perfect crystal, since a real one's defects can outnumber so few carriers. At 900 K the coefficient can be tens of μV/K off, since the sums count no state over 18 kT from the Fermi level. At 300 and 600 K the gap is too wide for the sums to give them.", "The highest power factor is sought among the dopings of 10¹⁷ to 10²¹ per cm³ that give the coefficient the carriers' own sign, and leave the Fermi level within 0.5 eV of the gap. At 300, 600 and 900 K it is still rising at one of those limits. At 300 and 600 K its coefficient is under 100 μV/K in size, so the carriers' own conduction of heat would leave a poor thermoelectric."]}, "run_times": {"this_property": ["r²SCAN single point, 2 runs (7 atoms): 15 s (48 k-points) and 21 s (200 k-points) on 4 vCPUs (AMD EPYC).", "r²SCAN single point with band energies, 2 runs (7 atoms, 48 k-points): 17 s (bands at 35 k-points) and 27 s (bands at 109 k-points) on 4 vCPUs (AMD EPYC).", "r²SCAN+SOC single point with band energies, 7 runs (7 atoms, 48 k-points): from 11 s (bands at 8 k-points) to 77 s (bands at 140 k-points) on 16 vCPUs (Intel Xeon), summing to 3.5 min.", "Gaussian-process model of a hybrid's correction to the bands, 3 runs: 2 s each on 4 vCPUs (Intel Xeon), summing to 6 s.", "HSE06+SOC single point with band energies, 2 runs (7 atoms, 16 k-points, light settings): 3.0 min (bands at 24 k-points) and 3.2 min (bands at 19 k-points) on 16 vCPUs (Intel Xeon).", "BoltzTraP2, band interpolation and Boltzmann transport (7 atoms, 12 bands, 345 irreducible k-points): 20 s on 4 vCPUs (Intel Xeon).", "BoltzTraP2, band interpolation and search for valleys (7 atoms, 12 bands, 345 irreducible k-points): 15 s on 4 vCPUs (Intel Xeon).", "Together these used 2.7 vCPU-hours."]}}